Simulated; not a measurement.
{"formula": "KAgTe", "space_group": "P6_3/mmc", "property": "relaxed structure and formation energy", "method": {"name": "r²SCAN+rVV10", "program": "dft"}, "notes": ["A learned potential took the relaxation's first steps, and DFT finished it. No distortion of lower symmetry was looked for, except any that an order of spins or orbitals brings, so the crystal may be unstable against one.", "The values with spin–orbit coupling rest on a further run, with no atom moved. All the others leave it out.", "The hull is built from a list of measured and predicted phases of these elements, in the same method. Most of those were relaxed by a learned potential and then loosely by DFT, which in a few left the potential's cell as it was.", "In our tests the cohesive energies of 22 transition metals missed by 0.4 eV per atom on average, and a compound carries its elements' errors in proportion.", "The formation energy is relative to bcc K, fcc Ag and trigonal Te.", "r²SCAN+rVV10 puts Cu's and Ag's filled d levels too high, so such a compound's gap is typically 0.6 to 1.1 eV too narrow, and can close.", "With spin–orbit coupling a gap in r²SCAN+rVV10 is usually too narrow, so it needn't be nearer the real one than the gap without."], "structure": {"cell": {"a": 4.777, "c": 9.314}, "sites": [["K", "2a", 0, 0, 0], ["Ag", "2c", "1/3", "2/3", 0.25], ["Te", "2d", "1/3", "2/3", 0.75]], "relaxed_in": "r²SCAN+rVV10", "before_relaxation": {"source": "a calculated one, made by putting other elements into a structure from the Materials Project or the Crystallography Open Database and relaxing it with the learned potential PET-OMat", "space_group": "P6_3/mmc", "cell": {"a": 4.823, "c": 9.989}, "sites": [["K", "2a", 0, 0, 0], ["Ag", "2c", "1/3", "2/3", 0.25], ["Te", "2d", "1/3", "2/3", 0.75]]}}, "values": {"formation_energy_eV_per_atom": -0.743, "energy_above_hull_meV_per_atom": 0, "cohesive_energy_eV_per_atom": 2.94, "band_gap_eV": 0.97, "gap_is_direct": true, "least_direct_gap_eV": 0.97, "density_g_per_cm3": 4.95, "volume_Å3_per_atom": 30.68, "magnetic_order": "none", "formation_energy_with_spin_orbit_eV_per_atom": -0.736, "band_gap_with_spin_orbit_eV": 0.82, "least_direct_gap_with_spin_orbit_eV": 0.82, "dimensions_of_bonding": 3, "is_polar": false, "nearest_neighbours_Å": {"Ag–Te": 2.76, "K–Ag": 3.61}, "neighbours": {"K": "6 Ag at 3.61 Å and 6 Te at 3.61 Å [KTe₆ octahedron, angles 83 to 97°]", "Ag": "3 Te at 2.76 Å and 6 K at 3.61 Å [AgTe₃ trigonal plane]", "Te": "3 Ag at 2.76 Å and 6 K at 3.61 Å"}, "lowest_mixture_of_other_formulas": [{"formula": "K2Ag4Te3", "space_group": "C2/m", "share_of_atoms": 0.5, "formation_energy_eV_per_atom": -0.533, "structure_is_by_analogy": true}, {"formula": "K4AgTe3", "space_group": "I4/mcm", "share_of_atoms": 0.444, "formation_energy_eV_per_atom": -1.0, "structure_is_by_analogy": true}, {"formula": "Ag", "share_of_atoms": 0.056}], "energy_above_that_mixture_meV_per_atom": -32}, "notes_on_the_results": {"notes": ["Through its 3 Te, Ag shares corners with 6 Ag (Ag–Te–Ag 120°). That count leaves out K.", "Another structure of this formula, one built by analogy with a form of KAgSe, in space group P4/nmm, lies 16 meV per atom above the crystal.", "The relaxed crystal is itself among the listed phases, one built by analogy with a form of KAuTe.", "No moments survive from a start with parallel spins.", "The band gap is direct, at Γ."], "on_the_method": {"known_error": "On compounds with a large volume per atom in our tests, it missed measured formation enthalpies by 0.06 eV per atom and volumes by 1.7% on average. Its competing phases and elements may have used any of our builds. Put on one zero, their energies agreed within 0.13 meV per atom in nine of ten, but about one magnetic run in fifty ended in another state."}}, "run_times": {"relaxation_and_ground_state": ["The learned potential PET-MAD, first guess at the structure, which DFT may not use (6 atoms): 13 s on 4 vCPUs (Intel Xeon).", "r²SCAN+rVV10 single point, 3 runs (6 atoms): from 5 s (256 k-points) to 9 s (75 k-points, spin-polarised) on 4 vCPUs, summing to 21 s.", "r²SCAN+rVV10 relaxation (6 atoms, 108 k-points, 5 steps): 15 s on 4 vCPUs (Intel Xeon).", "r²SCAN+rVV10 single point with band energies, 2 runs (6 atoms, 196 k-points): 4 s (bands at 3 k-points) and 7 s (bands at 84 k-points) on 4 vCPUs (AMD EPYC).", "r²SCAN+rVV10+SOC single point with band energies (6 atoms, 81 k-points, bands at 7 k-points): 18 s on 4 vCPUs (Intel Xeon).", "r²SCAN+rVV10+SOC single point with band energies (6 atoms, 81 k-points, with a search for the band edges over many further k-points): 5 s on 16 vCPUs (AMD EPYC).", "Together these used 6.5 vCPU-minutes."]}}